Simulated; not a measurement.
{"formula": "Mn2TiSnO6", "space_group": "R3", "property": "Mössbauer parameters", "of": {"nucleus": "119Sn"}, "method": {"name": "r²SCAN", "program": "dft", "known_error": "In our tests its isomer shifts missed 27 measured ones by 0.12 mm/s on average, and its splittings were typically a quarter off, and too large for tin(II)."}, "notes": ["The parameters are for atoms at rest. Velocities are for the γ ray of 23.87 keV. They are calculated without the U, on the structure and in the magnetic order that r²SCAN+U gave. The splitting has the sign of eQVzz, for the excited level's tabulated quadrupole moment Q of −132 mb (Stone, IAEA, INDC(NDS)-0833, 2021).", "The hyperfine field rests on the calculated magnetic order, leaves out its orbital and dipolar parts, and isn't given as a value. At Sb in Pd₂MnSb it was 15% too large (Phys. Rev. C 13, OSTI 7362589).", "The isomer shift is against CaSnO₃ or SnO₂, from the density at the nucleus by a straight line that is fitted to the measured shifts of 27 sites. How well it ranks similar crystals hasn't been tested.", "Spin–orbit coupling is left out, which can move the gradients at and beside Sn. In our tests it moved some heavy elements' by next to nothing, and Bi's in Bi₂Se₃ by over half.", "The gradients are those of the magnetic state, whose order, uneven filling of the orbitals or slight distortion can give a site a gradient or an asymmetry that the structure's symmetry forbids.", "The remaining notes are on the crystal's structure and ground state.", "In our tests on oxides of divalent Mn or Ni, the gap in r²SCAN with a U was mostly too narrow, by up to 1.8 eV.", "r²SCAN+U can choose the wrong magnetic order, or give one to a crystal that really has none."], "values": {"sites": {"Sn": {"isomer_shift_mm_per_s": 0.15, "quadrupole_splitting_mm_per_s": -0.22, "Vzz_1e21_V_per_m2": 2.6, "asymmetry": 0, "Vzz_axis": "along c", "contact_hyperfine_field_T": null}}}, "structure": {"cell": {"a": 5.305, "c": 13.85}, "sites": [["Mn", "3a", 0, 0, 0], ["Mn", "3a", 0, 0, 0.4954], ["Ti", "3a", 0, 0, 0.219], ["Sn", "3a", 0, 0, 0.7173], ["O", "9b", 0.0514, 0.7131, 0.2862], ["O", "9b", 0.058, 0.3586, 0.7883]], "relaxed_in": "r²SCAN+U (U = 1.7 eV on Mn and 1.4 eV on Ti)", "starting_structure": "a calculated one from the Alexandria database"}, "ground_state": {"method": "r²SCAN+U", "program": "dft", "energy_above_hull_meV_per_atom": 39, "magnetic_order": "ferrimagnetic"}, "notes_on_the_results": {"notes": ["At Sn the calculation gives a contact hyperfine field of size 8.2 T.", "By Löwdin's projections, Sn's valence shell holds 0.84 s and 1.55 p electrons, of which the p orbital along the axis of Vzz holds 0.51 electrons, and the two across it 0.52 each on average. These counts move charge from anions to cations, so they compare only between sites with like neighbours, and to about 0.03 electron. In our tests an imbalance of under 0.2 electron followed the gradient poorly. In a few test crystals an s electron was worth about +3.6 mm/s of shift, and a p electron −0.4.", "The remaining notes are on the crystal's structure and ground state.", "Its opposed Mn moments are equal, as in an antiferromagnet, and it counts as ferrimagnetic only because no symmetry relates their sites."]}, "run_times": {"this_property": ["r²SCAN single point, 2 runs (10 atoms, spin-polarised): 10 s (98 k-points) and 23 s (7×7×7 k-mesh) on 4 vCPUs (AMD EPYC).", "r²SCAN single point with electric field gradients (10 atoms, 7×7×7 k-mesh, spin-polarised): 40 s on 4 vCPUs (AMD EPYC).", "r²SCAN single point (10 atoms, 7×7×7 k-mesh, spin-polarised): 51 s on 4 vCPUs (AMD EPYC).", "Together these used 8.3 vCPU-minutes."]}}